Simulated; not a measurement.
{"step": "Mo(CO)6* → Mo(CO)5* + CO*", "face": "Mo₅Si₃(110)", "about": "Part of a network of reactions for the thermal atomic layer deposition of Mo5Si3 on itself. The slab was cut from the crystal at rev-vdW-DF2's lattice (a = 9.661, c = 4.905 Å), and is 6.8 Å thick, with its lowest 39% of atoms held and Si outermost. In rev-vdW-DF2 it had the lowest surface energy of 18 endings of 3 low-index faces that aren't polar, each in its smallest cell, at chemical potentials midway between those of the film's equilibria with its two neighbouring solids. In rev-vdW-DF2's tests of this slab with Cl, CO and an adatom, a finer k-mesh than the energies' moved an energy of adsorption by up to 0.01 eV (0.7%), a wider cell (where the site was the same) by 0.010 eV (0.5%), and more held layers by 0.11 eV (5.8%), where the percentages are of those energies' mean size.", "method": "Plane-wave PAW DFT in our DFT code. rev-vdW-DF2 made the structures and vibrations, from starts that learned potentials proposed, and r²SCAN+rVV10, optB88-vdW and RPBE are single points on those structures. optB88-vdW is close kin to rev-vdW-DF2, so their agreement shows little, and RPBE has no dispersion, so it binds large fragments too weakly. A star marks what is adsorbed. Each fragment is alone in its cell on a clean face, where a film that grows is crowded and rough. Energies are electronic, with no zero-point energy unless they say so. The slab is Mo50Si40, with its lowest 35 atoms held, in a cell of 1.68 nm² by 25 Å, with a dipole correction. Its k-mesh is 2×2 shifted for structures and 3×3 shifted for energies, which are extrapolated from a Gaussian smearing of 0.2 eV. Each energy had a search for lower electronic states. rev-vdW-DF2's also tested for a magnet, and the other methods have spin only where it found one. Wavenumbers are with the slab held still, so by the reduced mass the stretch of a bond to one of its atoms is too low, by up to about half where that atom is much the lighter. Reactants and products are each at their lowest found, and apart, from runs that aren't among those timed here. For a metal complex that any cycle doses, a whole silane, H2, O2, O3 and N2O, that is only among the forms in which it lands from the gas. Free molecules and solids were relaxed in rev-vdW-DF2 too, in cells and meshes of their own, and each method has one cutoff for them and the slab. Atoms count as bonded within 1.22 times the sum of their covalent radii plus 0.1 Å, and hollows of different stacking aren't told apart.", "search": "The learned potential PET-MAD began 36 scans and 80 guesses with the bonds half made, and refined the lowest, which it also tried at 24 other places. Another learned potential climbed from 32 copies of the lowest tops. DFT tried 4 of the lowest paths, and a lower one may exist. Moves between sites and conformers are taken to be faster than the step. One calculator jumped between all these structures, which is the likely cause of any warning on its trajectory's energy.", "known_errors": ["Against 15 barriers of small molecules on Ru, Rh, Ir and NiAl, derived from measurements (three are those of functionals that match molecular beams, one of them RPBE), the mean absolute error was 0.41 eV (46% of the mean size) in rev-vdW-DF2, 0.50 (55%) in r²SCAN+rVV10, 0.35 (39%) in optB88-vdW and 0.16 (18%) in RPBE. On average rev-vdW-DF2 put the 7 from the gas 0.56 eV (77%) too low, the 5 splittings on the surface 0.29 eV (31%) too low and the 3 recombinations 0.28 eV (22%) too high. In rev-vdW-DF2, 29 differences between them of over 0.2 eV (0.87 on average) were 58% off, and 86% had the right sign. So rev-vdW-DF2 missed our pass mark (0.2 eV and 25%, with differences under 50% off and 85% right in sign). RPBE met it. Trends between faces are barely tested. No measured case had a halogen, a precursor or a large ligand, or was on Mo or a silicide.", "In all 26 whole reactions that were checked against tabulated enthalpies (of metal halides, carbonyls and RuO₄), all four methods put the way from the gaseous precursor to the film too far uphill, by a mean 1.6 to 1.9 eV a molecule (47% to 57% of the mean size). Their spread doesn't show this error, and how it's shared among the steps is unknown.", "A random 162 steps were searched again on PET-MAD alone, about three times as hard and from another seed. In rev-vdW-DF2 its top was over 0.1 eV lower (about 14% of a typical barrier) in 24, and that much higher in 11. Only 10 of the lower ones were converged saddles that lead to the products, and those were at most 0.5 eV lower.", "As a test of the program alone, VASP made r²SCAN+rVV10 single points on the same structures for 1099 steps of smaller fragments without spin. Its barriers differed from our DFT code's by a mean 0.004 eV (0.6% of their mean size), and by at most 0.03."], "outcome": "The top is a saddle that was converged on DFT's forces, with a negative curvature along its mode. DFT relaxations from its two sides gave the structures before and after it. Those could stop at 0.05 eV/Å, so either may be a shelf and no true minimum.", "top_above_the_reactants_eV": {"rev-vdW-DF2": 0.57, "r²SCAN+rVV10": 0.58, "optB88-vdW": 0.57, "RPBE": 1.47, "range": "0.90 eV, 113% of their mean size (0.01 eV without RPBE)"}, "top_above_the_free_molecule_eV": {"rev-vdW-DF2": 0.21, "r²SCAN+rVV10": 0.16, "optB88-vdW": 0.08, "RPBE": 1.66, "range": "1.58 eV, 300% of their mean size (0.13 eV without RPBE)", "signs": "agree"}, "reaction_energy_eV": {"rev-vdW-DF2": -2.32, "r²SCAN+rVV10": -2.53, "optB88-vdW": -2.14, "RPBE": -1.25, "range": "1.28 eV, 62% of their mean size (0.39 eV without RPBE)", "signs": "agree"}, "rates": {"about": "By transition-state theory, at kT/h over the highest in free energy of the top and the two sides, with no tunnelling, diffusion or count of equivalent paths. Where two fragments meet, a constant is per site, and is to be multiplied by both coverages. The adsorbate's atoms vibrate harmonically on a rigid slab, with imaginary modes and those under 50 cm⁻¹ raised to that, which understates the entropy of what is loosely bound.", "°C": [200, 300, 400], "forward": {"rev-vdW-DF2_zero_point_change_to_the_top_eV": -0.06, "rev-vdW-DF2_prefactor_over_the_top_at_300_°C_per_s": "3.9e+11", "log10_rate_constant_per_s": {"rev-vdW-DF2": [6.2, 7.2, 7.8], "r²SCAN+rVV10": [6.0, 7.0, 7.7], "optB88-vdW": [6.1, 7.1, 7.8], "RPBE": [-3.5, -0.8, 1.0], "range": [9.7, 8.0, 6.8], "range_without_RPBE": [0.2, 0.2, 0.1]}}, "backward": {"rev-vdW-DF2_zero_point_change_to_the_top_eV": -0.03, "rev-vdW-DF2_prefactor_over_the_top_at_300_°C_per_s": "2.1e+13", "log10_rate_constant_per_s": {"rev-vdW-DF2": [-17.1, -11.8, -8.0], "r²SCAN+rVV10": [-19.6, -13.8, -9.7], "optB88-vdW": [-15.2, -10.2, -6.7], "RPBE": [-15.3, -10.3, -6.8], "range": [4.4, 3.6, 3.0], "range_without_RPBE": [4.4, 3.6, 3.0]}}, "from_the_gas": {"about": "Of an ideal gas that is trapped at every collision, and then either leaves or takes this step, on 15 sites a nm².", "collisions_per_site_and_s_at_10_Pa": [5000.0, 4500.0, 4200.0], "log10_chance_per_collision": {"rev-vdW-DF2": [-6.9, -6.4, -6.0], "r²SCAN+rVV10": [-6.4, -6.0, -5.7], "optB88-vdW": [-5.5, -5.3, -5.1], "RPBE": [-22.4, -19.2, -16.9], "range": [16.9, 13.9, 11.8], "range_without_RPBE": [1.4, 1.1, 0.9]}}}, "in_rev-vdW-DF2": {"apart": {"Mo(CO)6*": "no bond to the slab", "Mo(CO)5*": "Mo to 1 Mo and 2 Si; C to 2 Mo", "CO*": "C to 1 Mo"}, "along_the_path": {"before": {"eV_against_the_top_on_the_structures_mesh": -0.25, "parting_Mo1–C6_Å": 2.23, "bonded": "C to 1 Mo and 1 Si; O to 2 Mo"}, "top": {"eV_against_the_top_on_the_structures_mesh": 0.0, "parting_Mo1–C6_Å": 2.23, "bonded": "C to 1 Mo; O to 1 Mo"}, "after": {"eV_against_the_top_on_the_structures_mesh": -1.85, "parting_Mo1–C6_Å": 3.84, "bonded": "Mo to 2 Si; C to 2 Mo"}}, "at_the_top": {"bonds_to_the_slab_Å": {"C6–Mo(s)": [2.17], "O7–Mo(s)": [2.11]}, "own_bonds_Å": {"Mo1–C2": 2.05, "C2–O3": 1.15, "Mo1–C4": 2.06, "C4–O5": 1.16, "Mo1–C6": 2.23, "C6–O7": 1.28, "Mo1–C8": 2.06, "C8–O9": 1.15, "Mo1–C10": 2.06, "C10–O11": 1.16, "Mo1–C12": 2.02, "C12–O13": 1.16}, "bader_charge_e": -0.87, "bader_charges_e": {"Mo1": 1.4, "C2": 0.86, "O3": -1.12, "C4": 0.81, "O5": -1.12, "C6": 0.24, "O7": -1.12, "C8": 0.88, "O9": -1.11, "C10": 0.82, "O11": -1.14, "C12": 0.84, "O13": -1.11}, "work_function_eV": {"clean": 4.94, "with_it": 5.39}, "d_band_centre_of_the_bonded_atoms_when_clean_eV": -0.32, "largest_move_of_a_slab_atom_Å": 0.2, "wavenumbers_cm-1": "154i 15 18 23 41 52 59 65 68 73 77 83 90 98 185 301 330 356 374 380 389 402 406 419 430 461 480 493 501 508 569 574 594 1215 1933 1934 1965 1982 2039", "structure_Å": "Mo1 0.00 0.00 2.99; C2 0.98 -1.79 3.20; O3 1.54 -2.78 3.37; C4 -0.92 1.84 3.10; O5 -1.41 2.85 3.38; C6 -0.65 -0.86 1.05; O7 -0.98 -2.09 0.92; C8 -1.79 -0.85 3.54; O9 -2.80 -1.32 3.84; C10 1.81 0.88 2.56; O11 2.85 1.36 2.45; C12 0.42 0.30 4.94; O13 0.64 0.40 6.07; Mo(s) -1.41 -0.21 -0.87; Mo(s) -0.11 -2.72 -0.90"}}, "notes": ["Mo(CO)6* is taken as it lands from the gas, with no full bond from its Mo to the slab. A form with one may be much lower, and may be the one in which it lands on another face.", "Whatever has over nine atoms other than H is in a wider cell than the rest. Each energy is taken against its own cell's clean slab.", "In RPBE the reactant lies above the free molecule at this structure, so that method's rates here mean little."], "notes_on_the_results": {"doubts": ["Mo(CO)5* has a ligand that touches its Mo only by another atom than the usual C, which is 2.81 Å away."]}, "run_times": ["a search for a fragment's poses with the learned potential PET-MAD (103 atoms): 1,593 s on 16 vCPUs (Intel Xeon).", "a search for a step's saddles with the learned potential PET-MAD (103 atoms): 5,860 s on 16 vCPUs (AMD EPYC).", "rev-vdW-DF2 search for a saddle and its ends in our DFT code, with the learned potential PET-MAD choosing the steps, 2 runs (103 atoms): 2,613 to 16,416 s each on 16 vCPUs (Intel Xeon).", "rev-vdW-DF2 relaxation of a slab in our DFT code (90 atoms): 49 s on 16 vCPUs (AMD EPYC).", "rev-vdW-DF2 single point on a slab in our DFT code, with a search for lower electronic states, 3 runs (90 to 103 atoms): 79 to 846 s each on 16 vCPUs (AMD EPYC, Intel Xeon).", "r²SCAN+rVV10 single point on a slab in our DFT code, with a search for lower electronic states, 2 runs (90 to 103 atoms): 182 to 259 s each on 16 vCPUs (AMD EPYC).", "optB88-vdW single point on a slab in our DFT code, with a search for lower electronic states, 2 runs (90 to 103 atoms): 171 to 248 s each on 16 vCPUs (Intel Xeon).", "RPBE single point on a slab in our DFT code, with a search for lower electronic states, 2 runs (90 to 103 atoms): 86 to 249 s each on 16 vCPUs (AMD EPYC, Intel Xeon).", "searches for saddles and their ends with a learned potential, and not DFT (103 atoms): 25 s on one shared H100.", "rev-vdW-DF2 force constants of an adsorbate by finite differences in our DFT code, 3 runs (103 atoms): 761 to 1,723 s each on 16 vCPUs (Intel Xeon)."]}